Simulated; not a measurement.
{"formula": "Na3LiZn2H8", "space_group": "P-3m1", "property": "electric field gradients and quadrupole couplings", "method": {"name": "r²SCAN", "program": "dft", "known_error": "In our tests on 74 crystals, 83 quadrupole couplings of various elements lay typically 10% from the measured ones, and within 25% four times in five, though small ones can be far off."}, "notes": ["The gradients are for atoms at rest. Vzz is the tensor's principal value of largest size. A coupling is the size of eQVzz/h, for the isotope's tabulated quadrupole moment Q (Stone, IAEA, INDC(NDS)-0833, 2021). A site's number counts its element's sites in the structure's order.", "Our tests had no ²H.", "The remaining notes are on the crystal's structure and ground state.", "The gap in r²SCAN is typically 20 to 30% too narrow, by our tests."], "values": {"sites": {"Na1": {"Vzz_1e21_V_per_m2": -0.37, "asymmetry": 0.0, "Vzz_axis": "along c", "isotope": "23Na", "quadrupole_coupling_size_MHz": 0.935, "highest_NQR_line_MHz": 0.467}, "Na2": {"Vzz_1e21_V_per_m2": -0.49, "asymmetry": 0.0, "Vzz_axis": "along c (towards a neighbouring H)", "isotope": "23Na", "quadrupole_coupling_size_MHz": 1.23, "highest_NQR_line_MHz": 0.613}, "Li": {"Vzz_1e21_V_per_m2": -0.031, "asymmetry": 0.0, "isotope": "7Li", "quadrupole_coupling_size_MHz": 0.03, "highest_NQR_line_MHz": 0.015}, "Zn": {"Vzz_1e21_V_per_m2": -4.13, "asymmetry": 0.0, "isotope": "67Zn", "quadrupole_coupling_size_MHz": 12.2, "highest_NQR_line_MHz": 3.66}, "H1": {"Vzz_1e21_V_per_m2": 1.13, "asymmetry": 0.0, "isotope": "2H", "quadrupole_coupling_size_MHz": 0.078, "highest_NQR_line_MHz": 0.059}, "H2": {"Vzz_1e21_V_per_m2": 0.82, "asymmetry": 0.0, "isotope": "2H", "quadrupole_coupling_size_MHz": 0.057, "highest_NQR_line_MHz": 0.043}}}, "structure": {"cell": {"a": 5.26, "c": 6.628}, "sites": [["Na", "1a", 0, 0, 0], ["Na", "2d", "1/3", "2/3", 0.3431], ["Li", "1b", 0, 0, 0.5], ["Zn", "2d", "1/3", "2/3", 0.7828], ["H", "2d", "1/3", "2/3", 0.0206], ["H", "6i", 0.1681, 0.8319, 0.6828]], "relaxed_in": "r²SCAN", "starting_structure": "a calculated one from the Alexandria database"}, "ground_state": {"method": "r²SCAN", "program": "dft", "energy_above_hull_meV_per_atom": 3, "magnetic_order": "none"}, "run_times": {"this_property": ["r²SCAN single point with electric field gradients (14 atoms, 288 k-points): 14 s on 4 vCPUs (Intel Xeon)."]}}